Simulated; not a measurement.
{"material": "amorphous SiO₂/largely crystalline HfO₂ with an oxide layer of 75% Eu and 25% U", "family": "dipole layers between amorphous silica and largely crystalline hafnia", "design": {"dopant": "Eu", "codopant": "U", "share": 25}, "added_cations_1e14_per_cm2": {"Eu": 5.44, "U": 1.81}, "method": "Learned potentials made this structure. NEP89 quenched the two films, and PET-MAD relaxed them, and then, with every mass set to 25 u, melted the middle of the stack at 5000 K, held it at 3200 K for 4.5 ps, cooled it to 1400 K in 9 ps and then to 100 K, and relaxed it. r²SCAN in VASP at 420 eV (PAW, Γ point, dipole correction) then relaxed it for up to 12 steps, towards 0.12 eV/Å. Atoms tagged 0 stayed where the potentials put them, and those tagged 2 moved as one body. A threshold shift is the vacuum step of a blank, which is the same stack with a layer of HfO₂, less this stack's. The learned potential is poor for open 4f shells, so it melted Y in place of Eu, and only the DFT relaxation tells the two apart. There Eu is trivalent, with its 4f electrons held in the core, so their levels are left out of the gap. Our DFT code has no PAW file of Eu, Gd or Yb with 4f in the core, so VASP calculated these cells. The undoped ones are our DFT code's.", "check_against_measurements": "This method missed its check: for six elements, differences between mean shifts were 0.32 V off, where 0.25 was allowed and predicting no change gives 0.44. That supports a large change's direction, and not its size. The other quantities are unchecked. No measured shift was compared for Eu. No measured shift was compared for U.", "limits": "There is no silicon channel, gate metal or fixed charge, and the layer was put at the interface by hand. The potentials have no explicit long-range electrostatics. PET-MAD's energies favour large dipoles more than r²SCAN's do, so it probably exaggerates differences between layers. The slab's free faces can set its gap. The melt's height is fixed by an assumed volume for each oxide, which the added thickness mostly repeats.", "note": "This is one small glass. Its step scatters from glass to glass by 0.6 to 1.2 V, depending on the layer, so only the mean of many is a prediction. A state's shares are of its weight inside VASP's PAW spheres, and another division would give other shares.", "zero_of_the_shifts": "The blank only adds HfO₂ to HfO₂, which should shift nothing, yet its vacuum step lies 0.26 ± 0.05 V from that of the stack with no layer, for an unknown cause. So the zero of these shifts is unsure by about that much, and those from the blank were mostly more negative than the measured ones.", "threshold_shift_of_all_cells_V": {"mean": -0.337, "standard_error": 0.071, "cells": 123, "mean_from_the_stack_with_no_layer": -0.099}, "r2SCAN": {"vacuum_step_hafnia_less_silica_eV": -1.218, "slab_gap_eV": 1.968, "highest_filled_state_shares": {"O": 0.91, "Si": 0.0, "Hf": 0.05, "Eu": 0.03, "U": 0.01}, "lowest_empty_state_shares": {"O": 0.03, "Si": 0.0, "Hf": 0.01, "Eu": 0.0, "U": 0.96}, "threshold_shift_V": 0.192, "largest_force_left_eV_per_angstrom": 0.894, "dopants": {"Eu": {"effective_coordination_number": 4.82, "oxygen_bond_angstrom": 2.276, "share_of_its_oxygens_on_Si": 0.44, "share_of_its_oxygens_on_Hf": 0.52}, "U": {"effective_coordination_number": 5.71, "oxygen_bond_angstrom": 2.093, "share_of_its_oxygens_on_Si": 0.08, "share_of_its_oxygens_on_Hf": 0.75}}, "Si_O_Si_bridges": 43, "oxygens_on_one_Si": 10, "O_O_bonds": 0}, "structure_from_the_learned_potentials": {"cell_angstrom": [10.5, 10.5, 30.0], "elements": "O Si O Si O O O O O O Si O Si O O O O Si O Si O O O Si O O Si O O O O Si Si Si O O Si O Si O O O O O O O Si Si Si O Si O Si Si O Si O O O O Si O Si Si O O O O O O Si O O Hf O O O O O O O Hf O O Hf O O Hf Hf Hf Hf O O O O O Hf O O O O O Hf O Hf Hf Hf O Hf O Hf Hf O O O Hf O Hf Hf O O O O Hf O O O O O O Hf O O Hf O O Hf O O Hf Hf O O O O Eu O Eu O O O O O O U O O Eu Eu O Eu O O Eu U O O", "tags": "10001100010110110101101110011001111100011100111000100111100001000000010011211212221112221112221121211221212112211211211221221222211222112112221111111111111111111111111", "positions_angstrom": [[1.142, 3.084, 10.715], [8.499, 0.38, 6.692], [6.005, 5.307, 8.285], [9.253, 5.872, 7.227], [6.438, 2.274, 12.231], [6.897, 3.907, 10.285], [2.183, 1.842, 8.473], [8.112, 10.235, 8.135], [0.698, 2.908, 6.553], [6.244, 8.909, 9.519], [9.8, 2.844, 7.4], [0.011, 6.662, 10.776], [0.971, 1.88, 9.622], [5.594, 0.103, 7.666], [2.608, 2.777, 12.918], [8.727, 0.895, 11.273], [1.512, 9.627, 8.142], [6.107, 7.734, 10.621], [10.091, 1.973, 8.736], [9.188, 7.418, 10.078], [4.288, 3.998, 9.85], [7.318, 10.379, 5.68], [6.498, 0.947, 10.024], [4.238, 5.229, 10.889], [6.712, 10.213, 12.464], [7.854, 5.862, 6.395], [1.434, 7.113, 6.378], [5.216, 6.395, 10.341], [2.872, 8.567, 10.087], [1.994, 0.681, 6.113], [9.397, 4.352, 7.766], [3.002, 1.018, 16.384], [9.92, 10.265, 11.191], [1.205, 3.416, 12.346], [7.976, 0.494, 17.622], [2.696, 5.658, 10.836], [5.011, 2.874, 6.477], [5.503, 6.865, 6.177], [4.252, 7.87, 6.185], [7.684, 7.224, 10.799], [3.24, 9.864, 12.624], [0.764, 0.552, 10.556], [9.069, 6.907, 8.491], [4.816, 9.271, 5.469], [9.52, 9.005, 10.223], [2.142, 7.542, 12.318], [6.642, 3.874, 11.897], [2.5, 8.381, 8.533], [2.096, 2.129, 6.869], [8.59, 2.023, 6.67], [3.269, 8.564, 11.666], [5.71, 4.23, 5.896], [5.738, 3.947, 9.161], [1.372, 6.272, 11.612], [7.703, 4.461, 12.881], [7.119, 0.926, 11.543], [10.414, 9.855, 12.642], [1.685, 7.072, 7.998], [0.053, 6.23, 6.259], [9.991, 10.393, 6.386], [1.025, 9.971, 6.612], [5.086, 4.565, 12.195], [6.66, 10.376, 8.848], [6.28, 5.552, 6.684], [3.852, 8.416, 7.652], [5.303, 1.534, 5.595], [3.381, 3.003, 6.443], [5.571, 2.79, 8.022], [1.128, 8.597, 5.783], [0.069, 2.621, 13.202], [5.718, 0.02, 6.043], [2.946, 6.941, 5.692], [6.928, 3.047, 19.983], [8.568, 9.23, 18.367], [6.424, 9.235, 22.711], [9.686, 5.715, 14.798], [2.452, 2.082, 17.488], [6.421, 3.988, 22.712], [9.474, 2.729, 19.135], [8.174, 3.662, 24.523], [8.174, 8.913, 24.524], [4.672, 5.102, 23.006], [8.13, 0.358, 20.736], [1.139, 10.493, 20.954], [10.015, 1.266, 20.355], [9.922, 9.236, 22.708], [1.18, 1.22, 24.471], [8.172, 10.351, 22.998], [6.464, 1.23, 16.568], [2.902, 1.24, 20.445], [7.986, 3.899, 18.389], [9.926, 1.261, 22.517], [4.674, 1.22, 24.47], [2.92, 3.989, 22.713], [7.622, 5.895, 16.601], [6.172, 9.788, 15.89], [4.674, 10.35, 22.999], [4.693, 0.031, 20.954], [1.171, 3.66, 24.531], [4.733, 7.775, 20.157], [7.196, 2.25, 15.075], [6.423, 6.512, 22.521], [2.922, 7.766, 24.102], [8.201, 5.517, 20.963], [2.922, 2.513, 24.098], [5.068, 4.052, 19.187], [9.923, 2.515, 24.099], [10.217, 10.372, 18.906], [1.212, 9.025, 19.35], [1.168, 8.913, 24.525], [1.173, 5.1, 23.005], [9.926, 6.556, 20.362], [6.623, 8.416, 18.492], [2.925, 1.266, 22.511], [9.327, 3.818, 16.714], [2.896, 6.384, 20.327], [4.668, 3.66, 24.526], [6.666, 6.867, 20.357], [6.641, 7.75, 16.17], [9.926, 3.985, 22.712], [8.166, 1.223, 24.468], [1.188, 5.275, 20.703], [1.179, 6.472, 24.475], [1.172, 10.352, 22.997], [8.621, 8.278, 16.594], [2.927, 6.516, 22.518], [2.921, 9.24, 22.716], [9.922, 6.512, 22.521], [8.175, 6.472, 24.476], [6.532, 5.469, 18.944], [6.291, 1.212, 20.357], [6.421, 1.262, 22.512], [4.674, 8.909, 24.524], [6.424, 7.764, 24.103], [1.314, 2.398, 20.109], [2.667, 7.658, 18.613], [9.923, 7.768, 24.1], [4.647, 5.279, 20.874], [8.374, 7.98, 20.222], [6.421, 2.514, 24.096], [8.175, 5.102, 23.003], [4.673, 6.469, 24.48], [10.291, 7.797, 18.528], [4.43, 2.48, 20.195], [2.849, 10.208, 19.168], [1.477, 0.643, 13.286], [4.934, 8.273, 11.759], [0.942, 3.543, 18.26], [1.06, 5.515, 16.934], [3.864, 4.748, 15.343], [6.07, 7.6, 14.366], [3.569, 10.015, 16.868], [4.774, 7.517, 16.985], [1.852, 0.674, 15.321], [9.619, 6.121, 16.649], [9.47, 5.389, 18.705], [5.551, 0.446, 18.547], [8.869, 3.524, 14.451], [4.447, 3.259, 14.155], [4.39, 1.557, 15.606], [5.332, 9.485, 13.831], [3.283, 4.95, 18.677], [1.0, 5.022, 12.577], [3.174, 6.06, 16.771], [4.542, 9.091, 18.462], [6.18, 3.157, 17.584], [1.203, 7.75, 20.803]]}, "structure_after_r2SCAN": {"cell_angstrom": [10.5, 10.5, 30.0], "elements": "O Si O Si O O O O O O Si O Si O O O O Si O Si O O O Si O O Si O O O O Si Si Si O O Si O Si O O O O O O O Si Si Si O Si O Si Si O Si O O O O Si O Si Si O O O O O O Si O O Hf O O O O O O O Hf O O Hf O O Hf Hf Hf Hf O O O O O Hf O O O O O Hf O Hf Hf Hf O Hf O Hf Hf O O O Hf O Hf Hf O O O O Hf O O O O O O Hf O O Hf O O Hf O O Hf Hf O O O O Eu O Eu O O O O O O U O O Eu Eu O Eu O O Eu U O O", "tags": "10001100010110110101101110011001111100011100111000100111100001000000010011211212221112221112221121211221212112211211211221221222211222112112221111111111111111111111111", "positions_angstrom": [[1.169, 3.062, 10.71], [8.499, 0.38, 6.692], [6.005, 5.307, 8.285], [9.253, 5.872, 7.227], [6.486, 2.281, 12.204], [6.899, 3.924, 10.279], [2.183, 1.842, 8.473], [8.112, 10.235, 8.135], [0.698, 2.908, 6.553], [6.243, 8.919, 9.525], [9.8, 2.844, 7.4], [-0.005, 6.654, 10.794], [0.977, 1.863, 9.616], [5.594, 0.103, 7.666], [2.614, 2.675, 12.937], [8.773, 0.935, 11.24], [1.512, 9.627, 8.142], [6.1, 7.738, 10.616], [10.091, 1.973, 8.736], [9.182, 7.419, 10.078], [4.272, 4.012, 9.812], [7.318, 10.379, 5.68], [6.519, 0.977, 9.996], [4.215, 5.229, 10.866], [6.794, 10.189, 12.374], [7.854, 5.862, 6.395], [1.434, 7.113, 6.378], [5.22, 6.39, 10.357], [2.828, 8.561, 10.096], [1.994, 0.681, 6.113], [9.397, 4.352, 7.766], [2.989, 0.828, 16.602], [9.938, 10.27, 11.184], [1.241, 3.357, 12.341], [7.727, 0.347, 17.902], [2.685, 5.689, 10.79], [5.011, 2.874, 6.477], [5.503, 6.865, 6.177], [4.252, 7.87, 6.185], [7.677, 7.231, 10.797], [3.192, 9.856, 12.647], [0.777, 0.526, 10.536], [9.069, 6.907, 8.491], [4.816, 9.271, 5.469], [9.52, 9.004, 10.23], [2.136, 7.514, 12.339], [6.598, 3.9, 11.872], [2.5, 8.381, 8.533], [2.096, 2.129, 6.869], [8.59, 2.023, 6.67], [3.232, 8.567, 11.667], [5.71, 4.23, 5.896], [5.738, 3.947, 9.161], [1.364, 6.247, 11.605], [7.581, 4.528, 12.916], [7.168, 0.945, 11.492], [10.384, 9.844, 12.651], [1.685, 7.072, 7.998], [0.053, 6.23, 6.259], [9.991, 10.393, 6.386], [1.025, 9.971, 6.612], [5.03, 4.52, 12.157], [6.66, 10.376, 8.848], [6.28, 5.552, 6.684], [3.852, 8.416, 7.652], [5.303, 1.534, 5.595], [3.381, 3.003, 6.443], [5.571, 2.79, 8.022], [1.128, 8.597, 5.783], [0.066, 2.576, 13.171], [5.718, 0.02, 6.043], [2.946, 6.941, 5.692], [6.877, 2.667, 19.912], [8.468, 8.991, 18.381], [6.377, 8.838, 22.506], [9.632, 5.443, 14.678], [2.701, 1.689, 17.996], [6.375, 3.592, 22.508], [9.49, 2.461, 19.093], [8.128, 3.266, 24.319], [8.127, 8.517, 24.32], [4.625, 4.706, 22.801], [8.114, -0.087, 20.581], [1.078, 10.109, 20.761], [9.985, 0.917, 20.211], [9.876, 8.84, 22.503], [1.134, 0.823, 24.266], [8.126, 9.954, 22.793], [6.35, 1.046, 16.586], [2.882, 0.938, 20.177], [7.958, 3.611, 18.462], [9.879, 0.865, 22.312], [4.628, 0.823, 24.266], [2.873, 3.593, 22.508], [7.511, 5.817, 16.403], [6.195, 9.654, 15.861], [4.628, 9.953, 22.794], [4.674, -0.37, 20.718], [1.124, 3.263, 24.326], [4.633, 7.38, 20.054], [6.861, 2.053, 14.948], [6.376, 6.116, 22.317], [2.876, 7.369, 23.898], [8.145, 5.087, 20.736], [2.876, 2.116, 23.893], [4.99, 3.685, 19.072], [9.877, 2.119, 23.894], [10.184, 10.068, 18.719], [1.118, 8.66, 19.238], [1.122, 8.516, 24.32], [1.126, 4.704, 22.801], [9.829, 6.246, 20.209], [6.498, 8.204, 18.427], [2.879, 0.87, 22.306], [8.978, 3.63, 16.595], [2.896, 6.099, 20.166], [4.622, 3.264, 24.322], [6.539, 6.485, 20.235], [6.598, 7.626, 16.046], [9.879, 3.588, 22.507], [8.119, 0.826, 24.264], [1.138, 4.9, 20.417], [1.132, 6.076, 24.27], [1.125, 9.956, 22.793], [8.538, 8.163, 16.578], [2.881, 6.119, 22.314], [2.875, 8.844, 22.511], [9.876, 6.115, 22.316], [8.128, 6.075, 24.272], [6.44, 5.138, 18.796], [6.292, 0.814, 20.152], [6.374, 0.866, 22.308], [4.628, 8.513, 24.32], [6.377, 7.367, 23.898], [1.241, 2.051, 20.231], [2.6, 7.343, 18.49], [9.877, 7.372, 23.896], [4.62, 4.934, 20.71], [8.247, 7.591, 20.104], [6.374, 2.118, 23.891], [8.128, 4.705, 22.799], [4.626, 6.073, 24.276], [10.162, 7.486, 18.467], [4.445, 2.147, 20.177], [2.762, 9.791, 19.063], [1.421, 0.634, 13.464], [4.899, 8.301, 11.718], [0.999, 3.508, 18.558], [0.958, 5.258, 16.762], [4.159, 4.482, 15.382], [6.118, 7.576, 14.209], [3.438, 9.719, 16.743], [4.715, 7.367, 16.803], [1.743, 0.878, 15.576], [9.484, 5.844, 16.525], [9.468, 5.063, 18.574], [5.282, 0.225, 18.367], [8.7, 3.303, 14.358], [4.678, 2.945, 14.143], [4.338, 1.373, 15.778], [5.355, 9.518, 13.77], [3.249, 4.685, 18.54], [1.071, 4.973, 12.564], [3.102, 5.857, 16.564], [4.444, 8.776, 18.378], [6.148, 2.888, 17.556], [1.142, 7.356, 20.67]]}, "run_times": ["melt and quench of 2 cells with the learned potential PET-MAD, 64 runs (167 atoms): 3,577 to 6,317 s each on 4 vCPUs (AMD EPYC, Intel Xeon).", "r²SCAN relaxation in VASP, 128 runs (167 atoms): 1,064 to 16,756 s each on 16 vCPUs (AMD EPYC, Intel Xeon).", "HSE06 single point in VASP, 4 runs (167 atoms): 1,799 to 2,546 s each on 16 vCPUs (AMD EPYC)."]}